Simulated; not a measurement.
{"formula": "YS", "space_group": "Fm-3m", "property": "the elastic constants, and the bulk, shear and Young's moduli", "method": {"name": "small strains, starting from the crystal as relaxed in BLYP", "program": "our DFT code", "run_in": "BLYP", "as_run": ["Our DFT code strained the relaxed crystal, in BLYP."], "in_general": "The cell is strained slightly along each independent direction, its atoms are relaxed, and the elastic constants are read from the stresses, in the ground state's own method and magnetic order. The moduli are Hill's means for a dense polycrystal at 0 K. They say how a perfect crystal gives at first, and nothing of when it yields or breaks. Our DFT code, VASP or ABINIT gives the forces and stresses, and our own scripts fit the constants to them. Outside our DFT code they also relax the atoms, and they correct VASP's stress for its cutoff."}, "notes": ["Our DFT code strained the relaxed crystal, in BLYP."], "caution": "Some of these results are doubtful; see the notes after them.", "values": {"bulk_modulus_in_GPa": 85, "shear_modulus_in_GPa": 38, "Young's_modulus_in_GPa": 100}, "structure": {"cell": {"a": 5.619}, "sites": [["Y", "4a", 0, 0, 0], ["S", "4b", 0.5, 0.5, 0.5]], "relaxed_in": "BLYP", "starting_structure": "a measured one from the Crystallography Open Database"}, "notes_on_the_results": {"notes": ["Elastic constants in GPa (atoms relaxed under strains of about 2%): C₁₁ = 196, C₁₂ = 28.8, C₄₄ = 21.5.", "A polycrystal, by Hill's mean: bulk modulus 84.6 GPa, shear modulus 38.5 GPa, Young's modulus 100 GPa, Poisson's ratio 0.30. The crystal is so anisotropic that the mean is only a rough guide, since Reuss's and Voigt's bounds put the shear modulus between 30.6 and 46.4 GPa."]}, "run_times": {"this_calculation": ["Our DFT code, BLYP relaxation in a fixed cell for the elastic constants, 2 runs (2 atoms, 21×21×21 k-mesh, 1 step): 2 to 3 s each on 16 vCPUs."]}}